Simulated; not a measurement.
{"formula": "Ba2AuGe3", "space_group": "P-6m2", "property": "Bader charges", "method": {"name": "r²SCAN, with Bader's analysis of the density", "program": "our DFT code", "known_error": "In our tests on over 100 crystals, our DFT code's and VASP's mean charges of an element differed by 0.01 e in the median, and by about 0.3 e at most, in perchlorates, where our DFT code's match a calculation with all the electrons."}, "notes": ["Sites are numbered by element in the order of the structure's list, and are given only where an element's atoms differ by 0.05 e or more.", "A Bader charge is not an oxidation state: in a salt it's usually smaller, and in an alloy it also counts how the atoms share the space.", "Our own script averages the atoms' charges, and gives any maximum of the density on a bond between two like atoms of a non-metal or metalloid to those atoms.", "Electrons between the atoms, as in an electride, count as an atom's unless the density has a maximum there.", "The values leave out spin–orbit coupling."], "caution": "The crystal's structure or ground state is in some doubt; see the notes after the results.", "structure": {"cell": {"a": 4.461, "c": 9.887}, "sites": [["Ba", "2g", 0, 0, 0.2443], ["Au", "1c", "1/3", "2/3", 0], ["Ge", "1d", "1/3", "2/3", 0.5], ["Ge", "1e", "2/3", "1/3", 0], ["Ge", "1f", "2/3", "1/3", 0.5]], "relaxed_in": "r²SCAN", "starting_structure": "a guess, made by putting other elements into another crystal's structure, and relaxing or resizing it with learned potentials"}, "values": {"mean_charges_e": {"Ba": 1.28, "Au": -0.95, "Ge": -0.54}, "charges_of_unlike_sites_e": {"Ge1": -0.61, "Ge2": -0.41, "Ge3": -0.59}, "mean_basin_volumes_Å3": {"Ba": 28.4, "Au": 30.0, "Ge": 27.9}}, "ground_state": {"method": "r²SCAN", "program": "our DFT code", "energy_above_hull_meV_per_atom": 105, "magnetic_order": "ferromagnetic", "kind_of_order_is_decided_in_this_method": false}, "notes_on_the_results": {"notes": ["The remaining notes are on the crystal's structure and ground state.", "The crystal lies 105 meV per atom above another structure of this formula, one from OQMD in space group Fmmm.", "DFT often gives a metal weak moments that the real one lacks, so this one's may not be real.", "Spin–orbit coupling takes the ground state's density of states at the Fermi level from 0.78 to 0.62 per eV per atom. So large a change may come from a sharp peak, and is then unreliable."]}, "run_times": {"this_property": ["Our DFT code, r²SCAN single point with Bader charges (6 atoms, 605 k-points, spin-polarised): 3.3 min on 4 vCPUs (Intel Xeon)."]}}